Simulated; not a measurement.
{"formula": "Sc3InSe", "space_group": "P2_1/m", "property": "relaxed structure and formation energy", "method": {"name": "r²SCAN", "program": "dft", "known_error": "On compounds other than oxides and halides in our tests, it missed measured formation enthalpies by 0.06 eV per atom and volumes by 1.6% on average. Its competing phases and elements may have used any of our builds. Put on one zero, their energies agreed within 0.13 meV per atom in nine of ten, but about one magnetic run in fifty ended in another state."}, "notes": ["A learned potential took the relaxation's first steps, and DFT finished it. No distortion of lower symmetry was looked for, except any that an order of spins or orbitals brings, so the crystal may be unstable against one.", "The hull is built from a list of measured and predicted phases of these elements, in the same method. Most of those were relaxed by a learned potential and then loosely by DFT, which in a few left the potential's cell as it was.", "In our tests the cohesive energies of 22 transition metals missed by 0.4 eV per atom on average, and a compound carries its elements' errors in proportion.", "The states at the Fermi level are averaged over about 0.1 eV.", "A label such as Sc1 counts that element's sites, in the structure's order.", "Our list of phases has no other structure of this formula, so none was compared."], "caution": "Some of these results are doubtful; see the notes after them.", "values": {"formation_energy_eV_per_atom": -0.913, "energy_above_hull_meV_per_atom": 107, "cohesive_energy_eV_per_atom": 4.31, "band_gap_eV": 0.0, "states_at_fermi_level_per_eV_per_atom": 0.59, "unenhanced_sommerfeld_coefficient_mJ_per_K2_per_mol_of_atoms": 1.39, "density_g_per_cm3": 4.92, "volume_Å3_per_atom": 22.18, "magnetic_order": "antiferromagnetic", "kind_of_order_is_decided_in_this_method": false, "net_moment_μB_per_formula_unit": 0.0, "dimensions_of_bonding": 3, "is_polar": false, "nearest_neighbours_Å": {"Sc–Se": 2.76, "Sc–In": 2.98}, "neighbours": {"Sc1": "3 Se (1 at 2.76 and 2 at 2.82 Å), 3 In (2 at 3.00 and 1 at 3.48 Å) and 4 Sc (1 at 3.19, 2 at 3.20 and 1 at 3.36 Å)", "Sc2": "3 Se (2 at 2.76 and 1 at 2.78 Å), 2 In at 3.12 Å and 7 Sc at 3.19 to 3.65 Å", "Sc3": "1 Se at 2.83 Å, 4 In (2 at 2.98, 1 at 3.24 and 1 at 3.32 Å) and 7 Sc at 3.07 to 3.37 Å", "In": "9 Sc at 2.98 to 3.48 Å and 2 In at 3.29 Å", "Se": "7 Sc at 2.76 to 2.83 Å"}, "lowest_mixture_of_other_formulas": [{"formula": "Sc2In", "space_group": "P6_3/mmc", "share_of_atoms": 0.6, "formation_energy_eV_per_atom": -0.477, "structure_is_from": "the Materials Project"}, {"formula": "ScSe", "space_group": "P6_3/mmc", "share_of_atoms": 0.4, "formation_energy_eV_per_atom": -1.836, "structure_is_by_analogy": true}], "energy_above_that_mixture_meV_per_atom": 107}, "structure": {"cell": {"a": 6.541, "b": 4.045, "c": 8.526, "beta": 100.5}, "sites": [["Sc", "2e", 0.0309, 0.25, 0.1987], ["Sc", "2e", 0.5395, 0.25, 0.1811], ["Sc", "2e", 0.6614, 0.25, 0.5825], ["In", "2e", 0.1631, 0.25, 0.6127], ["Se", "2e", 0.7394, 0.25, 0.9206]], "relaxed_in": "r²SCAN", "before_relaxation": {"source": "a calculated one from the Alexandria database", "space_group": "P2_1/m", "cell": {"a": 6.612, "b": 4.014, "c": 8.55, "beta": 100.73}, "sites": [["Sc", "2e", 0.0336, 0.25, 0.196], ["Sc", "2e", 0.5382, 0.25, 0.1797], ["Sc", "2e", 0.6612, 0.25, 0.5823], ["In", "2e", 0.1634, 0.25, 0.6156], ["Se", "2e", 0.7401, 0.25, 0.9207]]}}, "notes_on_the_results": {"notes": ["Through their 3 Se, Sc1 and Sc2 each share edges with 3 Sc, and corners with 12 Sc (Sc–Se–Sc 69 to 147°). Through its 1 Se, Sc3 shares corners with 6 Sc (Sc–Se–Sc 69 to 147°). That count leaves out In.", "The formation energy is relative to hcp Sc (ferromagnetic in r²SCAN, unlike the real metal; the moments lower that metal by about 40 meV per Sc atom), tetragonal In and trigonal Se.", "The ScSe in the mixture lies 33 meV per atom below a measured form, which is in space group Fm-3m (COD 1537916).", "The magnetic order is undecided, since the lowest states are too close to rank with confidence. DFT often gives a metal weak moments that the real one lacks, so this one's may not be real."]}, "run_times": {"relaxation_and_ground_state": ["The learned potential PET-MAD, first guess at the structure, which DFT may not use (10 atoms): 9 s on 4 vCPUs (Intel Xeon).", "r²SCAN single point, 31 runs: from 11 s (10 atoms, 144 k-points, light settings) to 2.6 min (10 atoms, 144 k-points, spin-polarised, light settings) on 4 vCPUs, summing to 35 min.", "r²SCAN single point, 14 runs (spin-polarised, light settings): from 10 s to 34 s (both of those: 20 atoms, 72 k-points) on 16 vCPUs (AMD EPYC), summing to 3.8 min.", "r²SCAN single point, 2 runs (20 atoms, spin-polarised): 4 s (72 k-points, light settings) and 4 s (196 k-points) on one H100 GPU.", "r²SCAN relaxation (10 atoms, 180 k-points, spin-polarised, 6 steps): 2.2 min on 4 vCPUs (Intel Xeon Platinum 8259CL).", "r²SCAN relaxation (20 atoms, 96 k-points, spin-polarised, 5 steps): 5 s on one H100 GPU.", "r²SCAN single point, 2 runs (10 atoms, spin-polarised): 1.9 min (400 k-points) and 4.1 min (144 k-points, light settings) on 4 vCPUs (Intel Xeon 6975P-C).", "r²SCAN single point with band energies (20 atoms, 196 k-points, bands at 155 k-points, spin-polarised): 6 s on one H100 GPU.", "Together these used 3.9 vCPU-hours and 19 s of an H100."]}}